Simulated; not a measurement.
{"material": "amorphous NbYO₄ on 4H-SiC", "family": "amorphous insulators on GaN and silicon carbide", "design": {"channel": "4H-SiC", "host": "Y", "guest": "Nb", "share": 0.5, "nitrogen": 0}, "what": "one cell of amorphous NbYO₄", "formula": "Nb16Y16O64", "method": "Quenched from the melt with the learned potential PET-MAD, which also gave the vibrations, and relaxed with its cell in r²SCAN (our DFT code). The gap with vibrations is from one snapshot, so its difference from the gap at rest is noisy. A gap is at Γ. It passes over one filled level for every 20 anions, and up to as many empty ones that are spread over fewer than ten atoms. The number of empty levels that are passed over is 1 in r²SCAN, 1 in HSE06, and in dielectric-dependent PBE0 1 at rest and 0 in the snapshot. So those four gaps may not all end on the same level. With no empty level passed over in each, and the same filled ones, the gaps would be 3.84, 4.91, 5.62 and 5.43 eV. Our DFT code is version 0.2.0, and VASP is version 6.6.1, in our patched build r10. PET-MAD gives forces in two ways, as the gradient of its energy and by a quicker direct prediction, which needn't agree with it. This cell was quenched with the gradient, and the glasses in the method's own check against measurements with the direct forces. The optical permittivity is from r²SCAN in VASP.", "check_against_measurements": {"summary": "Barriers for holes were compared with 18 photoemission values from three groups, mostly of simple oxides on GaN. A change of insulator within one group's values was 0.63 eV off, against 1.03 eV for predicting no change, but among the metal oxides alone it was hardly better than predicting no change. Barriers for electrons failed the same check (1.6 eV off, no better than no change), and oxynitrides, the interface's own dipole and the other properties are unchecked.", "properties": {"barrier for holes": {"bar": "missed, with an error in a change of 0.63 eV, where 0.5 was allowed and predicting no change gives 1.03", "least_change_taken_as_resolved": "0.65 eV"}}, "failed": {"barrier for electrons": "an error in a change of 1.63 eV, against a bar of 0.50 and 1.60 for predicting no change"}}, "known_limit": "Against 12 measured cases on GaN and SiC, ten of this method's conduction edges were within about 0.8 eV, as often high as low. MgO's was about 3 eV too low, and that of an oxide of Al and Ti 1.5 eV too high. So a change in the barrier for electrons between insulators was no better than predicting none.", "caveats": ["By our own rule, a cell is partly crystallised if its cations' strongest Bragg peak is over half a perfect crystal's. Glassy ones have 0.15 to 0.4 of it, and some lie between.", "The hybrid's gaps of these glasses can miss those of real films by about 2 eV either way. Silica's is 9.9 eV against a measured 8.9 (Afanas'ev and Stesmans, 2000), and MgO's barriers on GaN are 2.3 eV for holes and 0.1 for electrons, against a measured 1.2 and 2.8 (Supardan and colleagues, 2019)."], "quench_ps": 13.8, "partly_crystallised": false, "density_g_cm3": 4.831, "optical_permittivity_zz": 4.096, "gap_ev": {"r2scan": 3.943, "hse06": 5.013, "dielectric_dependent_pbe0": 5.729, "dielectric_dependent_pbe0_with_vibrations": 5.425}, "cations": {"Nb": {"anions_around": 5.5, "median_bond_angstrom": 1.955}, "Y": {"anions_around": 7.188, "median_bond_angstrom": 2.327}}, "largest_force_left_ev_angstrom": 0.06, "structure_from_learned_potential": {"lattice_angstrom": [[11.177, 0.0, 0.0], [0.0, 11.177, 0.0], [0.0, 0.0, 11.177]], "sites_fractional": [["O", 0.1833, 0.3792, 0.5199], ["O", 0.4446, 0.7924, 0.5122], ["Nb", 0.1357, 0.4354, 0.3743], ["Nb", 0.0534, 0.6566, 0.1761], ["O", 0.899, 0.3034, 0.703], ["O", 0.166, 0.807, 0.7614], ["O", 0.357, 0.588, 0.5575], ["O", 0.1639, 0.9112, 0.5495], ["Y", 0.9932, 0.1537, 0.7986], ["Nb", 0.3265, 0.0815, 0.3798], ["O", 0.8869, 0.3509, 0.1829], ["Y", 0.2866, 0.7225, 0.4168], ["O", 0.6193, 0.2515, 0.6882], ["Nb", 0.5444, 0.2802, 0.828], ["O", 0.5694, 0.5069, 0.5938], ["O", 0.3829, 0.7371, 0.2277], ["Nb", 0.9197, 0.452, 0.7908], ["O", 0.1786, 0.1307, 0.413], ["O", 0.023, 0.5825, 0.7805], ["O", 0.8702, 0.0196, 0.9031], ["Y", 0.5004, 0.8526, 0.9028], ["O", 0.4571, 0.9318, 0.7347], ["O", 0.0965, 0.7642, 0.0473], ["Y", 0.75, 0.7233, 0.0427], ["Y", 0.0671, 0.9694, 0.374], ["O", 0.9443, 0.8502, 0.4748], ["Nb", 0.8429, 0.2361, 0.3114], ["O", 0.275, 0.5142, 0.3309], ["O", 0.3379, 0.7158, 0.9602], ["O", 0.8773, 0.4217, 0.9517], ["O", 0.1195, 0.5338, 0.0778], ["O", 0.4121, 0.1847, 0.8981], ["Nb", 0.5238, 0.6485, 0.1979], ["Y", 0.2427, 0.8802, 0.1362], ["Y", 0.332, 0.3665, 0.1819], ["O", 0.4788, 0.6676, 0.7812], ["O", 0.3804, 0.2646, 0.3543], ["Nb", 0.4259, 0.0979, 0.0538], ["O", 0.1309, 0.7606, 0.283], ["O", 0.6757, 0.3339, 0.2476], ["Y", 0.7271, 0.3789, 0.5882], ["Y", 0.7948, 0.5187, 0.2894], ["Nb", 0.4342, 0.5756, 0.9343], ["Y", 0.3905, 0.3959, 0.5363], ["O", 0.2728, 0.9256, 0.3361], ["O", 0.7251, 0.9943, 0.6693], ["O", 0.8079, 0.1232, 0.1571], ["O", 0.8817, 0.7738, 0.6765], ["O", 0.4897, 0.2447, 0.1436], ["O", 0.1958, 0.1484, 0.7816], ["O", 0.3413, 0.9642, 0.9757], ["O", 0.6906, 0.545, 0.1222], ["O", 0.2492, 0.2958, 0.0164], ["O", 0.8898, 0.6602, 0.1682], ["Y", 0.1618, 0.6522, 0.896], ["Nb", 0.8224, 0.9155, 0.7694], ["O", 0.9548, 0.1312, 0.3564], ["O", 0.6531, 0.2185, 0.932], ["Y", 0.274, 0.9802, 0.7028], ["O", 0.5593, 0.564, 0.3291], ["O", 0.3762, 0.3302, 0.7278], ["O", 0.0908, 0.3492, 0.8457], ["O", 0.4309, 0.5178, 0.0995], ["O", 0.5678, 0.3136, 0.4676], ["O", 0.5112, 0.0625, 0.3259], ["O", 0.8405, 0.3625, 0.4251], ["O", 0.0568, 0.9826, 0.1657], ["O", 0.7093, 0.1416, 0.3668], ["O", 0.0078, 0.1663, 0.9975], ["O", 0.7913, 0.6311, 0.4476], ["O", 0.7858, 0.511, 0.7222], ["O", 0.6482, 0.7635, 0.6146], ["O", 0.0114, 0.5395, 0.3225], ["O", 0.3147, 0.081, 0.1766], ["O", 0.1182, 0.6757, 0.5368], ["Nb", 0.9222, 0.0324, 0.0747], ["Y", 0.0454, 0.3463, 0.0611], ["O", 0.9825, 0.9766, 0.7115], ["O", 0.7019, 0.889, 0.42], ["O", 0.5567, 0.4364, 0.8971], ["Nb", 0.79, 0.7787, 0.5106], ["O", 0.7162, 0.8312, 0.8754], ["Nb", 0.2524, 0.2982, 0.8461], ["Nb", 0.5037, 0.6571, 0.6155], ["Y", 0.7089, 0.3651, 0.053], ["Nb", 0.5602, 0.2337, 0.324], ["O", 0.1434, 0.3288, 0.2456], ["O", 0.3818, 0.0574, 0.5386], ["O", 0.5576, 0.6881, 0.0044], ["O", 0.2966, 0.4938, 0.8778], ["Nb", 0.0603, 0.7976, 0.6246], ["O", 0.8241, 0.8964, 0.1082], ["O", 0.6395, 0.7747, 0.2028], ["Y", 0.5547, 0.951, 0.5613], ["Y", 0.6773, 0.9664, 0.2357], ["O", 0.5557, 0.995, 0.0662]]}, "structure_after_r2scan": {"lattice_angstrom": [[11.27, 0.079, 0.165], [0.079, 10.878, 0.141], [0.165, 0.141, 11.032]], "sites_fractional": [["O", 0.1862, 0.3711, 0.5329], ["O", 0.4603, 0.7959, 0.4927], ["Nb", 0.1286, 0.4457, 0.3971], ["Nb", 0.0518, 0.6583, 0.166], ["O", 0.9033, 0.3181, 0.6983], ["O", 0.1599, 0.7951, 0.7437], ["O", 0.3465, 0.6076, 0.5751], ["O", 0.1732, 0.856, 0.5248], ["Y", 0.9979, 0.1614, 0.7912], ["Nb", 0.3193, 0.0884, 0.3706], ["O", 0.8873, 0.3469, 0.1844], ["Y", 0.2951, 0.7256, 0.4072], ["O", 0.6476, 0.269, 0.7096], ["Nb", 0.5361, 0.2996, 0.8237], ["O", 0.5616, 0.5179, 0.5985], ["O", 0.3857, 0.7377, 0.2181], ["Nb", 0.9185, 0.4625, 0.7872], ["O", 0.1698, 0.1113, 0.4273], ["O", 0.0246, 0.5994, 0.7559], ["O", 0.8821, 0.0134, 0.902], ["Y", 0.5118, 0.864, 0.8908], ["O", 0.4406, 0.9234, 0.7199], ["O", 0.0916, 0.769, 0.032], ["Y", 0.7406, 0.7251, 0.0449], ["Y", 0.0724, 0.9462, 0.3646], ["O", 0.9517, 0.8086, 0.4698], ["Nb", 0.8471, 0.2269, 0.3188], ["O", 0.2711, 0.514, 0.3451], ["O", 0.3248, 0.7239, 0.9659], ["O", 0.8714, 0.4288, 0.9493], ["O", 0.1278, 0.5351, 0.0748], ["O", 0.4028, 0.1971, 0.8999], ["Nb", 0.5228, 0.6361, 0.2097], ["Y", 0.2521, 0.8685, 0.1143], ["Y", 0.3225, 0.358, 0.1901], ["O", 0.4809, 0.679, 0.7908], ["O", 0.3828, 0.2697, 0.3654], ["Nb", 0.4564, 0.1151, 0.053], ["O", 0.1364, 0.7586, 0.271], ["O", 0.6889, 0.3412, 0.2768], ["Y", 0.731, 0.4006, 0.5819], ["Y", 0.8125, 0.5153, 0.2845], ["Nb", 0.4309, 0.5846, 0.9438], ["Y", 0.3915, 0.4161, 0.5219], ["O", 0.2778, 0.9332, 0.3091], ["O", 0.7164, 0.0041, 0.6735], ["O", 0.8, 0.1299, 0.1533], ["O", 0.8795, 0.7714, 0.6764], ["O", 0.5171, 0.2649, 0.1601], ["O", 0.1969, 0.1497, 0.7771], ["O", 0.3683, 0.9771, 0.9887], ["O", 0.6756, 0.5378, 0.135], ["O", 0.2376, 0.3031, 0.015], ["O", 0.8904, 0.6459, 0.1409], ["Y", 0.1623, 0.6485, 0.8867], ["Nb", 0.8264, 0.9239, 0.7606], ["O", 0.9494, 0.1016, 0.3435], ["O", 0.6083, 0.2069, 0.9534], ["Y", 0.2587, 0.9713, 0.6757], ["O", 0.505, 0.5447, 0.3485], ["O", 0.3872, 0.3343, 0.7233], ["O", 0.0924, 0.3641, 0.8409], ["O", 0.4238, 0.5146, 0.1054], ["O", 0.5655, 0.3074, 0.4892], ["O", 0.5161, 0.0608, 0.3401], ["O", 0.8656, 0.3527, 0.4321], ["O", 0.0614, 0.982, 0.152], ["O", 0.7115, 0.1354, 0.3807], ["O", 0.9992, 0.1747, 0.9931], ["O", 0.7722, 0.6026, 0.4598], ["O", 0.788, 0.5294, 0.7195], ["O", 0.6485, 0.7679, 0.6228], ["O", 0.0064, 0.5486, 0.3135], ["O", 0.3353, 0.1313, 0.1777], ["O", 0.1085, 0.6182, 0.5204], ["Nb", 0.9224, 0.0325, 0.0737], ["Y", 0.0426, 0.3508, 0.0613], ["O", 0.9763, 0.9926, 0.6922], ["O", 0.7179, 0.8823, 0.4243], ["O", 0.5593, 0.4488, 0.9008], ["Nb", 0.7872, 0.7593, 0.5173], ["O", 0.7185, 0.8379, 0.8757], ["Nb", 0.253, 0.3015, 0.8443], ["Nb", 0.4951, 0.6709, 0.6203], ["Y", 0.6984, 0.3478, 0.0704], ["Nb", 0.564, 0.236, 0.3397], ["O", 0.1355, 0.3371, 0.2648], ["O", 0.375, 0.0532, 0.5291], ["O", 0.5483, 0.699, 0.013], ["O", 0.3047, 0.4975, 0.8732], ["Nb", 0.0577, 0.7449, 0.6128], ["O", 0.8265, 0.8924, 0.1172], ["O", 0.6414, 0.7597, 0.2232], ["Y", 0.5566, 0.9615, 0.5506], ["Y", 0.6809, 0.9636, 0.2424], ["O", 0.5715, 0.9943, 0.0767]]}, "run_times": ["r²SCAN and HSE06 on the channel's crystal in our DFT code (8 atoms): 8 s on 16 vCPUs (Intel Xeon).", "melt and quench of the insulator on the channel with PET-MAD, 10 runs (270 atoms): 675 to 1,665 s each on 16 vCPUs (AMD EPYC, Intel Xeon).", "r²SCAN relaxation of the stack in our DFT code, 10 runs (366 atoms): 184 to 508 s each on 16 vCPUs (AMD EPYC, Intel Xeon).", "melt, quench and vibrations of the glass with PET-MAD, on its energy's gradient, 6 runs (96 atoms): 2,580 to 2,830 s each on 4 vCPUs (AMD EPYC).", "r²SCAN relaxation of the glass in our DFT code, 6 runs (96 atoms): 175 to 1,044 s each on 16 vCPUs (AMD EPYC, Intel Xeon).", "levels of the glass in our DFT code, once with HSE06 and twice with dielectric-dependent PBE0, 6 runs (96 atoms): 197 to 313 s each on 16 vCPUs (AMD EPYC)."]}